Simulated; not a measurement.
{"material": "amorphous SiO₂/largely crystalline HfO₂ with an oxide layer of 75% Ta and 25% B", "family": "dipole layers between amorphous silica and largely crystalline hafnia", "design": {"dopant": "Ta", "codopant": "B", "share": 25}, "added_cations_1e14_per_cm2": {"B": 1.81, "Ta": 5.44}, "method": "Learned potentials made this structure. NEP89 quenched the two films, and PET-MAD relaxed them, and then, with every mass set to 25 u, melted the middle of the stack at 5000 K, held it at 3200 K for 4.5 ps, cooled it to 1400 K in 9 ps and then to 100 K, and relaxed it. r²SCAN at 500 eV (PAW, Γ point, dipole correction) then relaxed it for up to 12 steps, towards 0.12 eV/Å. Atoms tagged 0 stayed where the potentials put them, and those tagged 2 moved as one body. The undoped stacks' and crystalline oxides' values were calculated beforehand in the DFT code, with the same PAW files. A threshold shift is the vacuum step of a blank, which is the same stack with a layer of HfO₂, less this stack's.", "check_against_measurements": "This method missed its check: for six elements, differences between mean shifts were 0.32 V off, where 0.25 was allowed and predicting no change gives 0.44. That supports a large change's direction, and not its size. The other quantities are unchecked.", "limits": "There is no silicon channel, gate metal or fixed charge, and the layer was put at the interface by hand. The potentials have no explicit long-range electrostatics. PET-MAD's energies favour large dipoles more than r²SCAN's do, so it probably exaggerates differences between layers. The slab's free faces can set its gap. The melt's height is fixed by an assumed volume for each oxide, which the added thickness mostly repeats.", "note": "This is one small glass. Its step scatters from glass to glass by 0.6 to 1.2 V, depending on the layer, so only the mean of many is a prediction. A state's shares are as the DFT code divides it among the atoms, and another division would give other shares.", "zero_of_the_shifts": "The blank only adds HfO₂ to HfO₂, which should shift nothing, yet its vacuum step lies 0.26 ± 0.05 V from that of the stack with no layer, for an unknown cause. So the zero of these shifts is unsure by about that much, and those from the blank were mostly more negative than the measured ones. This layer's mean shift is negative from the blank and positive from the stack with no layer, so the calculation doesn't show which way it moves a threshold.", "threshold_shift_of_all_cells_V": {"mean": -0.189, "standard_error": 0.071, "cells": 127, "mean_from_the_stack_with_no_layer": 0.075}, "r2SCAN": {"vacuum_step_hafnia_less_silica_eV": -1.099, "slab_gap_eV": 3.768, "highest_filled_state_shares": {"O": 0.96, "Si": 0.0, "Hf": 0.04, "B": 0.0, "Ta": 0.0}, "lowest_empty_state_shares": {"O": 0.36, "Si": 0.01, "Hf": 0.03, "B": 0.01, "Ta": 0.59}, "threshold_shift_V": -0.485, "largest_force_left_eV_per_angstrom": 0.116, "dopants": {"B": {"effective_coordination_number": 3.4, "oxygen_bond_angstrom": 1.412, "share_of_its_oxygens_on_Si": 0.29, "share_of_its_oxygens_on_Hf": 0.43}, "Ta": {"effective_coordination_number": 4.75, "oxygen_bond_angstrom": 1.923, "share_of_its_oxygens_on_Si": 0.26, "share_of_its_oxygens_on_Hf": 0.56}}, "Si_O_Si_bridges": 44, "oxygens_on_one_Si": 8, "O_O_bonds": 0}, "structure_from_the_learned_potentials": {"cell_angstrom": [10.5, 10.5, 30.0], "elements": "O O Si O O O O Si O O O Si O O O Si O Si Si O O O O O O O Si O Si Si O O O Si O O Si O Si O Si O O O O Si O O Si O Si O O O O Si O O Si O O Si Si O O Si Si O Si Si O O O Hf O Hf O Hf Hf Hf Hf Hf O O O O O Hf O O O O O O O Hf O Hf O Hf O Hf O O Hf O Hf O Hf O O O Hf O O O O Hf O O O O O Hf O Hf Hf O O O Hf O Hf O O O O Hf O Hf O O O O O B O Ta Ta O Ta O O O O Ta O O O O O O O O B O O Ta O Ta", "tags": "01110110011110011111010011011001010100000110011000001100011110110000110111122212122222121112121122212221112212111122212212121121121111112222212111111111111111111111111111", "positions_angstrom": [[8.967, 6.445, 8.536], [7.577, 10.469, 12.969], [0.635, 2.737, 13.555], [4.953, 6.959, 9.95], [9.405, 0.626, 8.422], [8.646, 5.96, 12.666], [9.122, 4.655, 10.584], [9.169, 3.607, 6.667], [5.308, 5.463, 5.709], [3.51, 4.714, 12.967], [6.348, 1.364, 11.162], [7.624, 7.13, 12.292], [3.753, 8.19, 12.02], [7.286, 8.563, 8.3], [1.901, 3.538, 7.949], [0.347, 10.453, 12.404], [8.16, 10.281, 10.441], [2.072, 4.388, 9.325], [9.583, 10.256, 9.747], [2.752, 9.562, 10.06], [4.008, 9.13, 7.789], [3.669, 4.721, 9.47], [6.119, 5.39, 8.141], [0.86, 5.498, 9.21], [4.064, 0.381, 11.881], [6.341, 2.284, 14.81], [3.455, 10.267, 8.784], [4.286, 7.072, 14.851], [3.088, 9.629, 11.651], [6.698, 5.622, 6.589], [3.082, 10.198, 5.627], [0.146, 0.319, 10.828], [2.336, 0.606, 7.961], [6.995, 10.423, 11.493], [7.866, 4.524, 6.242], [0.004, 1.24, 13.35], [9.377, 0.523, 6.796], [7.292, 7.122, 6.234], [1.704, 3.716, 6.347], [3.676, 7.601, 5.494], [1.979, 0.696, 6.366], [1.867, 9.963, 12.608], [5.969, 9.183, 11.175], [3.804, 6.419, 7.673], [4.608, 0.813, 9.307], [2.966, 3.485, 12.006], [6.072, 4.844, 14.139], [8.884, 2.026, 6.343], [8.414, 7.812, 9.211], [9.402, 3.874, 8.252], [4.685, 5.792, 8.864], [0.396, 0.261, 6.218], [1.891, 3.727, 10.794], [2.184, 2.554, 13.075], [2.661, 4.949, 5.784], [9.754, 5.168, 9.157], [0.123, 4.007, 5.985], [8.004, 3.522, 13.062], [7.138, 3.642, 14.445], [6.034, 6.804, 12.28], [7.963, 7.51, 10.742], [7.172, 8.71, 6.666], [9.038, 4.462, 12.194], [4.25, 2.84, 11.272], [8.358, 9.813, 6.297], [4.127, 9.036, 6.172], [3.829, 6.07, 6.09], [2.122, 2.226, 5.79], [5.162, 7.773, 11.322], [4.785, 1.388, 10.848], [5.762, 9.239, 6.0], [9.783, 8.714, 9.296], [9.393, 7.265, 19.482], [8.227, 2.944, 17.635], [0.377, 1.54, 20.806], [3.82, 9.313, 22.972], [0.319, 5.432, 24.452], [2.068, 1.476, 24.075], [5.544, 5.234, 20.351], [7.316, 4.069, 22.982], [7.312, 8.488, 18.919], [2.069, 6.728, 24.08], [9.059, 5.479, 22.5], [7.321, 7.877, 24.506], [9.056, 0.228, 22.489], [0.318, 7.874, 24.502], [4.758, 4.248, 16.243], [0.318, 4.066, 22.977], [1.908, 4.38, 18.584], [0.563, 0.813, 16.761], [7.593, 9.579, 20.628], [5.571, 8.198, 22.691], [9.026, 1.889, 19.146], [2.067, 5.478, 22.496], [7.292, 4.241, 20.864], [0.429, 7.961, 18.379], [7.316, 2.624, 24.504], [7.318, 9.315, 22.972], [9.065, 2.952, 22.688], [8.727, 5.633, 20.36], [9.068, 8.198, 22.688], [0.317, 9.314, 22.973], [7.313, 0.182, 24.446], [2.025, 9.628, 18.586], [9.343, 10.42, 16.763], [0.346, 9.509, 20.831], [9.064, 1.478, 24.074], [5.567, 2.952, 22.69], [1.956, 0.202, 20.42], [5.57, 5.481, 22.498], [3.805, 4.166, 20.883], [8.323, 1.583, 16.215], [2.496, 0.67, 17.104], [10.485, 8.638, 16.32], [3.82, 0.179, 24.445], [2.07, 2.949, 22.685], [0.319, 2.622, 24.497], [9.248, 0.226, 20.395], [5.566, 0.229, 22.486], [3.819, 7.873, 24.502], [10.312, 3.402, 17.475], [2.069, 8.199, 22.688], [8.388, 4.853, 18.432], [5.57, 6.728, 24.085], [6.208, 2.729, 17.483], [0.546, 2.878, 19.319], [5.566, 1.475, 24.075], [9.516, 9.602, 18.626], [8.728, 9.689, 14.961], [0.31, 0.181, 24.445], [3.582, 8.221, 19.184], [6.375, 9.882, 14.896], [2.267, 5.402, 20.337], [2.741, 9.605, 15.714], [9.31, 6.446, 14.984], [0.25, 4.454, 20.662], [7.315, 5.432, 24.462], [9.067, 6.729, 24.084], [3.815, 2.621, 24.504], [3.818, 4.065, 22.979], [2.065, 0.226, 22.492], [2.585, 2.648, 16.516], [3.818, 5.431, 24.454], [6.982, 6.73, 20.106], [10.468, 3.874, 12.615], [5.384, 3.864, 17.407], [7.256, 10.24, 17.521], [1.48, 4.071, 16.565], [9.9, 8.152, 14.49], [5.316, 4.655, 18.484], [2.64, 7.797, 15.56], [0.095, 6.138, 17.302], [0.532, 3.4, 15.022], [2.196, 1.66, 19.009], [4.002, 6.591, 20.237], [4.294, 5.201, 14.65], [2.463, 5.397, 15.581], [4.562, 0.668, 16.8], [7.971, 4.252, 15.827], [1.633, 7.2, 19.777], [7.856, 7.361, 17.203], [1.243, 7.595, 14.314], [2.539, 7.464, 17.393], [5.39, 8.463, 18.557], [7.525, 9.603, 14.062], [3.575, 9.501, 20.753], [10.068, 9.097, 12.81], [6.267, 0.785, 16.146], [7.814, 8.15, 13.572], [8.819, 5.897, 16.741]]}, "structure_after_r2SCAN": {"cell_angstrom": [10.5, 10.5, 30.0], "elements": "O O Si O O O O Si O O O Si O O O Si O Si Si O O O O O O O Si O Si Si O O O Si O O Si O Si O Si O O O O Si O O Si O Si O O O O Si O O Si O O Si Si O O Si Si O Si Si O O O Hf O Hf O Hf Hf Hf Hf Hf O O O O O Hf O O O O O O O Hf O Hf O Hf O Hf O O Hf O Hf O Hf O O O Hf O O O O Hf O O O O O Hf O Hf Hf O O O Hf O Hf O O O O Hf O Hf O O O O O B O Ta Ta O Ta O O O O Ta O O O O O O O O B O O Ta O Ta", "tags": "01110110011110011111010011011001010100000110011000001100011110110000110111122212122222121112121122212221112212111122212212121121121111112222212111111111111111111111111111", "positions_angstrom": [[8.967, 6.445, 8.536], [7.628, 10.309, 12.946], [0.577, 2.573, 13.505], [4.954, 6.981, 9.913], [9.405, 0.626, 8.422], [8.534, 5.768, 12.623], [9.132, 4.584, 10.554], [9.169, 3.607, 6.667], [5.308, 5.463, 5.709], [3.415, 4.595, 12.927], [6.34, 1.307, 11.216], [7.575, 6.979, 12.234], [3.739, 8.147, 12.011], [7.286, 8.563, 8.3], [1.901, 3.538, 7.949], [0.323, 10.3, 12.401], [8.132, 10.255, 10.4], [2.066, 4.384, 9.319], [9.572, 10.242, 9.739], [2.754, 9.567, 10.062], [4.008, 9.13, 7.789], [3.654, 4.742, 9.492], [6.119, 5.39, 8.141], [0.86, 5.498, 9.21], [4.067, 0.331, 11.902], [6.331, 1.971, 14.696], [3.455, 10.267, 8.784], [4.276, 6.801, 14.864], [3.08, 9.592, 11.656], [6.698, 5.622, 6.589], [3.082, 10.198, 5.627], [0.139, 0.234, 10.839], [2.336, 0.606, 7.961], [6.998, 10.358, 11.493], [7.866, 4.524, 6.242], [-0.056, 1.08, 13.339], [9.377, 0.523, 6.796], [7.292, 7.122, 6.234], [1.704, 3.716, 6.347], [3.676, 7.601, 5.494], [1.979, 0.696, 6.366], [1.861, 9.885, 12.626], [5.963, 9.131, 11.169], [3.804, 6.419, 7.673], [4.608, 0.813, 9.307], [2.898, 3.376, 11.96], [6.014, 4.546, 14.027], [8.884, 2.026, 6.343], [8.414, 7.812, 9.211], [9.402, 3.874, 8.252], [4.685, 5.792, 8.864], [0.396, 0.261, 6.218], [1.851, 3.647, 10.741], [2.119, 2.406, 12.995], [2.661, 4.949, 5.784], [9.754, 5.168, 9.157], [0.123, 4.007, 5.985], [7.982, 3.293, 12.963], [7.088, 3.347, 14.337], [5.981, 6.708, 12.238], [7.96, 7.449, 10.728], [7.172, 8.71, 6.666], [8.995, 4.297, 12.143], [4.213, 2.777, 11.248], [8.358, 9.813, 6.297], [4.127, 9.036, 6.172], [3.829, 6.07, 6.09], [2.122, 2.226, 5.79], [5.143, 7.738, 11.312], [4.786, 1.334, 10.861], [5.762, 9.239, 6.0], [9.78, 8.702, 9.288], [9.329, 6.84, 19.389], [8.166, 2.608, 17.59], [0.269, 1.112, 20.717], [3.709, 8.848, 22.885], [0.208, 4.966, 24.365], [1.956, 1.011, 23.988], [5.444, 4.814, 20.263], [7.205, 3.604, 22.895], [7.2, 8.095, 18.819], [1.958, 6.263, 23.993], [8.947, 5.014, 22.413], [7.209, 7.412, 24.42], [8.945, -0.237, 22.402], [0.207, 7.409, 24.416], [4.723, 3.881, 16.136], [0.207, 3.6, 22.89], [1.827, 3.996, 18.541], [0.525, 0.48, 16.744], [7.492, 9.153, 20.537], [5.46, 7.733, 22.604], [8.958, 1.452, 19.021], [1.956, 5.013, 22.41], [7.192, 3.813, 20.763], [0.35, 7.577, 18.317], [7.204, 2.159, 24.418], [7.206, 8.85, 22.885], [8.954, 2.487, 22.601], [8.611, 5.237, 20.274], [8.956, 7.733, 22.601], [0.206, 8.849, 22.886], [7.201, -0.283, 24.359], [1.949, 9.254, 18.522], [9.292, 10.114, 16.751], [0.242, 9.079, 20.743], [8.953, 1.013, 23.987], [5.455, 2.487, 22.604], [1.861, -0.221, 20.351], [5.458, 5.016, 22.411], [3.709, 3.749, 20.795], [8.251, 1.254, 16.178], [2.452, 0.352, 17.078], [10.41, 8.31, 16.275], [3.708, -0.286, 24.358], [1.958, 2.484, 22.598], [0.207, 2.157, 24.41], [9.144, -0.197, 20.316], [5.454, -0.236, 22.4], [3.707, 7.408, 24.415], [10.237, 3.051, 17.421], [1.957, 7.734, 22.601], [8.309, 4.515, 18.334], [5.458, 6.263, 23.998], [6.145, 2.364, 17.393], [0.476, 2.456, 19.236], [5.455, 1.01, 23.988], [9.423, 9.2, 18.565], [8.725, 9.459, 14.919], [0.199, -0.284, 24.358], [3.491, 7.812, 19.12], [6.35, 9.614, 14.789], [2.173, 5.003, 20.285], [2.676, 9.29, 15.675], [9.23, 6.195, 14.905], [0.157, 4.002, 20.588], [7.204, 4.967, 24.375], [8.956, 6.264, 23.997], [3.704, 2.156, 24.417], [3.707, 3.6, 22.892], [1.954, -0.239, 22.405], [2.498, 2.335, 16.481], [3.707, 4.966, 24.367], [6.889, 6.322, 20.018], [10.428, 3.734, 12.584], [5.326, 3.496, 17.304], [7.17, 9.884, 17.432], [1.418, 3.783, 16.542], [9.861, 7.897, 14.425], [5.246, 4.284, 18.386], [2.585, 7.487, 15.51], [0.04, 5.756, 17.19], [0.453, 3.196, 14.982], [2.157, 1.28, 18.986], [3.911, 6.176, 20.157], [4.259, 4.94, 14.609], [2.45, 5.084, 15.55], [4.501, 0.379, 16.701], [7.913, 3.922, 15.725], [1.553, 6.794, 19.695], [7.753, 6.981, 17.114], [1.19, 7.29, 14.256], [2.449, 7.111, 17.328], [5.288, 8.062, 18.459], [7.534, 9.397, 14.007], [3.472, 9.064, 20.688], [10.088, 8.912, 12.773], [6.219, 0.489, 16.068], [7.817, 7.968, 13.512], [8.75, 5.549, 16.623]]}, "run_times": ["melt and quench of 2 cells with the learned potential PET-MAD, 64 runs (170 atoms): 2,229 to 7,857 s each on 4 vCPUs (AMD EPYC, Intel Xeon).", "r²SCAN relaxation, 128 runs (170 atoms): 117 to 1,176 s each on 16 vCPUs (AMD EPYC, Intel Xeon).", "HSE06 single point, 4 runs (170 atoms): 427 to 1,407 s each on 16 vCPUs (AMD EPYC, Intel Xeon)."]}